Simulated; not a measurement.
{"property": "hyperfine couplings of a paramagnetic defect, as ESR and ENDOR would see them", "host": "rutile TiO₂", "formula": "TiO2", "defect": "Fe on a site of Ti", "symbol": "Fe_Ti", "charge": 0, "spin_S": "2", "method": "Every coupling is calculated by DFT, and not measured, in the plane-wave PAW program VASP 6.6.1 (a patched build), with the tensors as in Szász, Hornos, Marsman and Gali (Phys. Rev. B 88, 075202). Each is under its method's name: the screened hybrid HSE06; DD-PBE0, an unscreened hybrid with a share of 1/ε∞ = 0.143 of exact exchange (with ε∞ from r²SCAN in our DFT code); the meta-GGA r²SCAN; or the GGA PBEsol. With less exact exchange a trapped carrier tends to spread further. The cell has 144 sites, on r²SCAN's lattice from our DFT code, with the Γ point alone, a cutoff of 400 eV and the PAW files Fe_pv, O and Ti_sv. The starting structure and the spin came from an earlier search over sites, shapes and spins, in r²SCAN and HSE06 in our DFT code. HSE06 relaxed it at that spin, aiming at forces under 0.05 eV/Å. Each method was then made self-consistent at that one structure and spin, from HSE06's orbitals. The contact term includes VASP's perturbative term for the core's polarisation at Fe, O and Ti, which VASP finds with a GGA's potential in every method. No zero-field splitting is given, since this method can't give one for spins on heavier atoms or on separate anions. The calculation is scalar-relativistic, with no spin–orbit coupling, and so has no g shift and no orbital term. It has no vibrations either. Nuclear spins, moments and abundances are from EasySpin's table, after Stone (IAEA INDC(NDS)-0658 and 0650).", "lab_check": "For transition-metal guests' own nuclei, the method missed its check against 28 measured couplings: HSE06's median error in a coupling's size was 39%, with 8 within 30%. DD-PBE0's was 39%, r²SCAN's 51% and PBEsol's 48%. Even the 16 d³ and d⁵ ions of V to Fe, which have little orbital moment, were all too small in size in HSE06, by 30 to 57%. The 5 d⁷ and d⁸ ions of Co, Ni and Cu, whose orbital term is left out, were all too large, by 15 to 216%. For nuclei other than transition-metal guests' own, the method passed its check against 73 measured couplings of 45 centres: HSE06's median error in a coupling's size was 7%, with 65 within 30%. DD-PBE0's was 7%, r²SCAN's 10% and PBEsol's 19%. HSE06's median error in 16 measured quadrupole couplings' sizes was 8%, and 58 of 71 centres had the point group of their source's model. Signs weren't checked, and many of the measured values were read from abstracts or from others' tables. Another 8 measured centres have no finished calculation.", "known_error": "In tests in HSE06 on a few centres, the largest coupling of the atom with the most spin changed by up to 7% in a cell twice as large (5 centres, in SiC, AlN, Si₃N₄ and HfO₂), by up to 3% with a higher cutoff and finer grids (9 centres), and by under 1% when relaxed further (10). In the first two of those tests, weaker couplings changed by up to 11% and 6%. All of those were at the Γ point. For five more centres in smaller cells of InGaZnO₄, In₂O₃ and ZnO, three of them at a mean-value point, the higher cutoff and finer grids changed none by over 4%. In narrower gaps the spin reaches further, and the errors are larger: for Se⁺ in Si, in PBEsol, 512 sites on a mesh changed the nearest Si's coupling by about 20%, and a weaker one by over a factor of two. Each PAW file was tested on a few small radicals or free ions, against all-electron X2C in PySCF in the same functional, with the coupling's operator by our own code. Each isotope below has VASP's error in a for the worst test with s-like spin, and for the worst with pure p or d spin, whose a comes from polarisation alone, where there was such a test. Those errors are percentages of the all-electron HSE06 value, and a positive one lies on the side away from zero. With p or d spin, much of r²SCAN's and PBEsol's difference from HSE06 in a is this error in the core's treatment, so b and the atoms' spins compare the functionals more fairly. The field gradients weren't tested in that way. Quadrupole couplings of B, Zn, Ga, Ge and In may be somewhat off. Searching 47 defects again, with three times the random moves, found a state that was over 0.1 eV lower at 5 of their 154 stable charges (3%), all in oxides.", "definitions": "Couplings are for H = S·A·I, with the state's whole spin S, and include the sign of the isotope's magnetic moment. The isotropic part a is the contact term. The axial part b is half of the dipolar principal value of largest size, so an axial tensor has a + 2b along its axis and a − b across it. At g = 2, 28.0 MHz splits a line by 1 mT. Vzz is the electric field gradient's principal value of largest size, and η is |Vxx − Vyy|/|Vzz|. In the methods other than HSE06, b and Vzz are from the principal values whose axes lie nearest to HSE06's. An atom's spin is the net spin, in electrons, of all the space that is nearer to it than to any other atom, so a vacancy's is shared among its neighbours. The parts by angular momentum are those within its PAW sphere, which misses much of a diffuse orbital and can take in some of a neighbour's. Places are in Å from the defect's middle. They and the axes are in the Cartesian frame of the primitive cell below. A small v is a vacancy.", "notes": ["Spin lies in the d shell of Fe. Except in high-spin d⁵ and octahedral d³, the missing orbital term can change its couplings by up to a factor of three, or even their sign."], "structure_in_HSE06": {"in_words": "One Fe lies on a 6-fold site of Ti, with 6 O at 1.87 to 2.06 Å.", "atoms_as_element_x_y_z_spin": ["Fe 0.00 0.00 0.00 3.60", "O -0.87 0.87 -1.41 0.03", "O 0.87 -0.87 -1.41 0.03", "O 0.87 -0.87 1.41 0.03", "O -0.87 0.87 1.41 0.03", "O -1.45 -1.45 0.00 0.08", "O 1.46 1.45 0.00 0.08"]}, "spin_on_all_atoms_by_element": {"HSE06": {"Fe": 3.6, "O": 0.31, "Ti": 0.09}, "DD-PBE0": {"Fe": 3.41, "O": 0.48, "Ti": 0.11}, "r²SCAN": {"Fe": 3.38, "O": 0.49, "Ti": 0.13}, "PBEsol": {"Fe": 3.1, "O": 0.71, "Ti": 0.19}}, "isotopes": {"⁵⁷Fe": {"I": "1/2", "γ/2π_MHz/T": 1.379, "natural_abundance_percent": 2.119, "tests_on_radicals": {"with pure d spin": {"all_electron_a_in_HSE06_MHz": -40.0, "VASP's_error_percent": {"HSE06": -3, "r²SCAN": 23, "PBEsol": 2}}}}, "¹⁷O": {"I": "5/2", "γ/2π_MHz/T": -5.774, "Q_barn": -0.0256, "natural_abundance_percent": 0.038, "tests_on_radicals": {"with s-like spin": {"all_electron_a_in_HSE06_MHz": -275, "VASP's_error_percent": {"HSE06": 3, "r²SCAN": 15, "PBEsol": 6}}, "with pure p spin": {"all_electron_a_in_HSE06_MHz": -58.8, "VASP's_error_percent": {"HSE06": 5, "r²SCAN": 69, "PBEsol": 19}}, "VASP's_error_in_b_in_HSE06_percent": 2}}, "⁴⁷Ti": {"I": "5/2", "γ/2π_MHz/T": -2.404, "Q_barn": 0.302, "natural_abundance_percent": 7.44, "tests_on_radicals": {"with pure d spin": {"all_electron_a_in_HSE06_MHz": 54.8, "VASP's_error_percent": {"HSE06": 21, "r²SCAN": -7}}, "with s-like spin": {"all_electron_a_in_HSE06_MHz": -40.1, "VASP's_error_percent": {"HSE06": -18, "r²SCAN": 28, "PBEsol": -20}}, "VASP's_error_in_b_in_HSE06_percent": 6}}}, "about_the_shells": "No symmetry was imposed on the runs. The approximate point group has those of the crystal's operations that keep the nearby atoms within 0.07 Å (0.2 Å in a flexible network, if its bonds match), and the main spins and their couplings within 15%, in HSE06 or on a mesh if one was run. Spins and tensors are averaged over it, since the supercell and its k-point often have less symmetry than the defect. Where they split like nuclei by more than that, the group found is too low. A shell is the nuclei of one element that lie about as far from the defect's middle and whose principal values match within about 5% of the largest, by symmetry or by chance. Its values are their mean, and its place, neighbours and axis are those of one of them. Only the defect's own atoms, those with the most spin and the most strongly coupled are given, and none that lies nearly as close to the defect's image in the next cell. The values are for one frozen structure, whose spin can be gathered on fewer atoms than ESR finds. A real centre that hops or tunnels between like distortions shows their average, and one on another of the host's sites may differ.", "approximate_point_group": "D2h", "shells": [{"nucleus": "⁵⁷Fe", "count": 1, "role": "the defect's own and the one with the most spin in HSE06", "place_Å": "0.00 0.00 0.00", "neighbours": "6 O at 1.87 to 2.06 Å", "spin_on_each_atom": {"HSE06": 3.601, "DD-PBE0": 3.406, "r²SCAN": 3.379, "PBEsol": 3.097}, "spin_in_its_sphere_in_HSE06": {"s": 0.02, "p": 0.025, "d": 3.534}, "isotropic_a_MHz": {"HSE06": -14.7, "DD-PBE0": -13.8, "r²SCAN": -11.7, "PBEsol": -11.9}, "core's_part_of_a_in_HSE06_MHz": -31.1, "axial_b_MHz": {"HSE06": 3.39, "DD-PBE0": 3.53, "r²SCAN": 3.37, "PBEsol": 3.37}, "principal_values_in_HSE06_MHz": [-18.3, -17.9, -7.92], "axis_of_b_in_HSE06": "0.71 0.71 0.00"}, {"nucleus": "¹⁷O", "count": 2, "place_Å": "-1.45 -1.45 0.00", "from_the_nearest_atom_with_the_most_spin_Å": 2.05, "neighbours": "2 Ti at 1.88 to 1.89 Å and 1 Fe at 2.05 Å", "spin_on_each_atom": {"HSE06": 0.077, "DD-PBE0": 0.078, "r²SCAN": 0.08, "PBEsol": 0.075}, "spin_in_its_sphere_in_HSE06": {"s": 0.008, "p": 0.059}, "isotropic_a_MHz": {"HSE06": -17.5, "DD-PBE0": -17.0, "r²SCAN": -18.0, "PBEsol": -15.7}, "core's_part_of_a_in_HSE06_MHz": 2.29, "axial_b_MHz": {"HSE06": -2.72, "DD-PBE0": -2.57, "r²SCAN": -2.52, "PBEsol": -2.1}, "principal_values_in_HSE06_MHz": [-23.0, -15.3, -14.3], "axis_of_b_in_HSE06": "0.71 0.71 0.00", "quadrupole_coupling_eQVzz/h_MHz": {"HSE06": -2.19, "DD-PBE0": -2.23, "r²SCAN": -2.21, "PBEsol": -2.36}, "η_in_HSE06": 0.57}, {"nucleus": "¹⁷O", "count": 4, "place_Å": "-0.87 0.87 1.41", "from_the_nearest_atom_with_the_most_spin_Å": 1.87, "neighbours": "1 Fe at 1.87 Å and 2 Ti at 1.94 to 2.07 Å", "spin_on_each_atom": {"HSE06": 0.034, "DD-PBE0": 0.069, "r²SCAN": 0.071, "PBEsol": 0.109}, "spin_in_its_sphere_in_HSE06": {"s": 0.002, "p": 0.022}, "isotropic_a_MHz": {"HSE06": -4.99, "DD-PBE0": -4.61, "r²SCAN": -6.24, "PBEsol": -3.69}, "core's_part_of_a_in_HSE06_MHz": 1.1, "axial_b_MHz": {"HSE06": 3.35, "DD-PBE0": 3.06, "r²SCAN": 2.97, "PBEsol": 2.93}, "principal_values_in_HSE06_MHz": [-10.6, -6.13, 1.71], "axis_of_b_in_HSE06": "-0.45 0.45 0.77", "quadrupole_coupling_eQVzz/h_MHz": {"HSE06": -4.92, "DD-PBE0": -4.41, "r²SCAN": -4.29, "PBEsol": -3.67}, "η_in_HSE06": 0.51}, {"nucleus": "⁴⁷Ti", "count": 2, "place_Å": "0.01 0.00 2.90", "from_the_nearest_atom_with_the_most_spin_Å": 2.9, "neighbours": "6 O at 1.93 to 1.99 Å", "spin_on_each_atom": {"HSE06": 0.011, "DD-PBE0": 0.014, "r²SCAN": 0.015, "PBEsol": 0.024}, "spin_in_its_sphere_in_HSE06": {"s": 0.002, "p": 0.001, "d": 0.009}, "isotropic_a_MHz": {"HSE06": -1.92, "DD-PBE0": -2.05, "r²SCAN": -2.27, "PBEsol": -2.27}, "core's_part_of_a_in_HSE06_MHz": 0.11, "axial_b_MHz": {"HSE06": -0.31, "DD-PBE0": -0.32, "r²SCAN": -0.32, "PBEsol": -0.36}, "principal_values_in_HSE06_MHz": [-2.53, -1.72, -1.5], "axis_of_b_in_HSE06": "0.00 0.00 1.00", "quadrupole_coupling_eQVzz/h_MHz": {"HSE06": -23.1, "DD-PBE0": -21.9, "r²SCAN": -21.8, "PBEsol": -19.1}, "η_in_HSE06": 0.23}, {"nucleus": "¹⁷O", "count": 2, "place_Å": "-3.21 -3.21 0.00", "from_the_nearest_atom_with_the_most_spin_Å": 4.54, "neighbours": "3 Ti at 1.95 to 1.96 Å", "spin_on_each_atom": {"HSE06": 0.003, "DD-PBE0": 0.004, "r²SCAN": 0.004, "PBEsol": 0.006}, "spin_in_its_sphere_in_HSE06": {"p": 0.001}, "isotropic_a_MHz": {"HSE06": -0.41, "DD-PBE0": -0.45, "r²SCAN": -0.53, "PBEsol": -0.5}, "core's_part_of_a_in_HSE06_MHz": 0.05, "axial_b_MHz": {"HSE06": -0.22, "DD-PBE0": -0.23, "r²SCAN": -0.25, "PBEsol": -0.26}, "principal_values_in_HSE06_MHz": [-0.85, -0.22, -0.16], "axis_of_b_in_HSE06": "0.71 0.71 0.00", "quadrupole_coupling_eQVzz/h_MHz": {"HSE06": 1.6, "DD-PBE0": 1.34, "r²SCAN": 1.24, "PBEsol": 0.89}, "η_in_HSE06": 0.7}], "agreement_between_methods": {"about": "Each is against HSE06. The overlap is 1 − Σ|s − s′|/Σ(|s| + |s′|) over all atoms, and is 1 where their spins are the same. The counts and the mean are over the shells above that have a principal value of 5 MHz or more in HSE06, and the mean is of the changes' sizes, in the principal value whose axis lies nearest to that of HSE06's largest.", "DD-PBE0": {"overlap_of_the_atoms'_spins": 0.95, "shells_with_the_same_sign_of_a": "3 of 3", "same_strongest_shell": true, "mean_change_in_the_largest_principal_value_percent": 3}, "r²SCAN": {"overlap_of_the_atoms'_spins": 0.94, "shells_with_the_same_sign_of_a": "3 of 3", "same_strongest_shell": true, "mean_change_in_the_largest_principal_value_percent": 9}, "PBEsol": {"overlap_of_the_atoms'_spins": 0.87, "shells_with_the_same_sign_of_a": "3 of 3", "same_strongest_shell": true, "mean_change_in_the_largest_principal_value_percent": 12}}, "host_crystal": {"space_group": "P4_2/mnm", "primitive_cell_Å": ["0.0000 0.0000 2.9532", "4.5962 0.0000 0.0000", "0.0000 4.5962 0.0000"], "supercell_matrix": [[3, 0, 2], [-3, 2, 0], [-3, 0, 2]], "nearest_image_Å": 12.8}, "run_times": ["a rough start in PBEsol or PBEsol+U, an HSE06 relaxation, and the couplings in HSE06 and then in the three other methods, in VASP (144 atoms): 7,668 s on 16 vCPUs (AMD EPYC)."]}